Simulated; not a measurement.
{"material": "RhGa on CdSe(0001)", "family": "metallic compounds on III–V and II–VI semiconductors", "design": {"semiconductor": "CdSe", "face": "(0001)", "contact": "RhGa"}, "name": "RhGa on CdSe(0001)", "semiconductor": "CdSe", "semiconductor_face": "(0001)", "contact": "RhGa", "contact_structure": "relaxed from COD 1540930", "contact_space_group": "Pm-3m", "spin": "none, so any magnetic order is left out", "terminating_element": null, "segregated_element": null, "method": "Periodic cells of alternating semiconductor and contact, each with two interfaces and its own orientation of the contact, which takes the strain. The learned potential PET-MAD chose each cell's endings and arrangement. Our DFT code then relaxed all but the semiconductor's middle in r²SCAN (PAW, 480 eV). A barrier joins r²SCAN's Fermi level to the bulk's HSE06 band edges through the electrostatic potential in that middle, with spin–orbit coupling in the valence edge. It is the named face's, and the interface energy is the mean of that face's and the opposite one's. The interface energy is against the bulk semiconductor and the strained contact, whose strain energy is the learned potential's, at the chemical potentials given, which are in the middle of any range that is left free, and against the pure element for any added atoms. That with no reservoir has each cell at the potentials that favour it least, of those that the two crystals allow. A relaxation has settled once its forces are under 0.12 eV/Å and the next step promises under 0.03 eV, or once they are under 0.35 eV/Å and two steps have gained under 0.03 eV.", "check_against_measurements": {"summary": "This method failed its comparison with measurements on such contacts. Against 47 published barriers of cleanly laid contacts on III–V crystals, nearly all pure metals and two on an antimony-covered face, it was 0.30 eV off (root mean square), and 0.19 eV too low on average. The difference between two contacts on one crystal was 0.22 eV off, which is worse than the 0.17 eV of predicting none, though the difference between two semiconductors under one metal did beat that. These compounds, the ordered alloys and interface energies are unchecked. So these values are this method's, and aren't known to be a real contact's.", "properties": {}}, "notes": ["with one cell, the barrier is that of the arrangement found, and another search could give a different one", "on this polar face the barrier is rough, as the potential's slope in the semiconductor's middle is followed in a straight line to the face", "every interface is clean and at 0 K; the search lets the outer 3 to 4 Å of each crystal mix, which for a reactive metal can take up most or all of the contact, as that may be only 11 Å thick", "the search is short and can miss the lowest arrangement, and the barriers have no image lowering or band bending", "the k-mesh is shifted to leave out the zone's centre, so states at a band's very edge aren't sampled; a negative barrier means that the Fermi level lies in the band, and its size is rough", "VASP supplied the band edges' small steps from the k-mesh to the true extrema, and the spin–orbit shift", "the search could add or remove outer atoms, so the element that meets the contact needn't be the one that usually ends this face", "the comparison with measurements above has no II–VI crystal; in a separate one, electron barriers on ZnS, ZnTe and CdTe were nearly 0.4 eV too low"], "electron_barrier_eV": 0.29, "hole_barrier_eV": 1.12, "hse06_band_gap_eV": 1.41, "interface_energy_J_per_m2": 0.92, "interface_energy_with_no_reservoir_J_per_m2": 0.92, "values_are": "means over the cells", "cells_without_a_result": 0, "barrier_standard_error_eV": 0.14, "barrier_standard_error_is": "from the 0.14 eV by which such a contact's cells usually scatter", "chemical_potentials_against_the_elements_eV": {"Cd": -0.76, "Se": -0.76, "Rh": -0.73, "Ga": -0.73}, "cells": [{"contact_face": "(111)", "contact_strains_percent": [2.3, 2.3], "area_angstrom2": 49.1, "formula": "Cd24Ga20Rh20Se24", "electron_barrier_eV": 0.29, "hole_barrier_eV": 1.12, "interface_energy_J_per_m2": 0.92, "rough_electron_barrier_at_the_opposite_face_eV": -0.37, "k_mesh": [4, 4, 1], "largest_force_eV_per_angstrom": 0.049, "relaxation_settled": true, "thickest_mixed_layer_angstrom": 0.0, "contact_atoms": 40, "contact_atoms_over_3.6_angstrom_from_the_semiconductors": 27, "structure_from_the_learned_potential": {"lattice_angstrom": [[0.0, 7.528, 0.0], [-6.519, -3.764, 0.0], [-2.58, 0.993, 39.968]], "species": ["Rh", "Rh", "Rh", "Ga", "Ga", "Ga", "Rh", "Rh", "Rh", "Ga", "Ga", "Se", "Se", "Se", "Cd", "Cd", "Cd", "Se", "Se", "Se", "Cd", "Cd", "Cd", "Se", "Se", "Se", "Cd", "Cd", "Cd", "Se", "Se", "Se", "Cd", "Cd", "Cd", "Se", "Se", "Se", "Cd", "Cd", "Cd", "Se", "Se", "Se", "Cd", "Cd", "Cd", "Se", "Se", "Se", "Cd", "Cd", "Cd", "Se", "Se", "Se", "Cd", "Cd", "Cd", "Rh", "Rh", "Ga", "Ga", "Ga", "Rh", "Rh", "Rh", "Ga", "Ga", "Ga", "Rh", "Rh", "Rh", "Ga", "Ga", "Ga", "Rh", "Rh", "Rh", "Ga", "Ga", "Ga", "Rh", "Rh", "Rh", "Ga", "Ga", "Ga"], "cartesian_positions_angstrom": [[-3.901, 5.263, -17.258], [-1.745, 1.534, -17.259], [-6.078, 1.515, -17.112], [-4.056, 0.344, -16.124], [-1.58, 4.107, -16.139], [-6.077, 3.847, -16.119], [-1.896, -0.824, -15.49], [-6.009, -1.228, -15.485], [-3.717, 2.874, -15.457], [-1.724, 1.54, -14.767], [-3.872, 5.269, -14.765], [-4.298, 2.551, -12.984], [-2.172, 6.274, -12.913], [-0.011, 2.528, -12.915], [-4.301, 0.099, -11.957], [-6.42, 3.775, -11.952], [-2.179, 3.773, -11.881], [-4.357, 0.008, -9.323], [-0.003, -0.004, -9.32], [-2.173, 3.77, -9.266], [-6.513, -1.262, -8.394], [-2.183, 6.292, -8.394], [-4.356, 2.508, -8.39], [-6.519, -1.255, -5.757], [-2.173, 6.273, -5.757], [-4.346, 2.509, -5.757], [-4.346, 0.0, -4.877], [0.0, 0.0, -4.877], [-2.173, 3.764, -4.877], [-4.346, 0.0, -2.212], [0.0, 0.0, -2.212], [-2.173, 3.764, -2.212], [-6.519, -1.255, -1.332], [-2.173, 6.273, -1.332], [-4.346, 2.509, -1.332], [-6.519, -1.255, 1.332], [-2.173, 6.273, 1.332], [-4.346, 2.509, 1.332], [-4.346, 0.0, 2.212], [0.0, 0.0, 2.212], [-2.173, 3.764, 2.212], [-4.346, 0.0, 4.877], [0.0, 0.0, 4.877], [-2.173, 3.764, 4.877], [-6.519, -1.255, 5.757], [-2.173, 6.273, 5.757], [-4.346, 2.509, 5.757], [-6.521, -1.31, 8.425], [-2.13, 6.29, 8.425], [-4.386, 2.523, 8.425], [-4.348, -0.011, 9.171], [-2.176, 3.758, 9.172], [-6.516, 3.756, 9.47], [-4.308, -0.005, 11.862], [-2.134, 3.756, 11.863], [-6.487, 3.757, 12.1], [-4.295, 5.022, 13.032], [-6.488, 1.233, 13.043], [-2.151, 1.251, 13.047], [-2.155, 3.749, 14.545], [-4.323, -0.011, 14.546], [-4.271, 2.468, 15.142], [-6.495, -1.2, 15.145], [-2.202, 6.23, 15.165], [-2.066, 1.199, 16.076], [-6.495, 1.34, 16.074], [-4.399, 4.966, 16.074], [-6.492, 3.756, 16.703], [-2.145, 3.761, 16.943], [-4.313, -0.008, 16.943], [-2.119, 6.283, 17.806], [-4.343, 2.518, 17.772], [-6.491, -1.286, 17.774], [-6.49, 1.251, 18.574], [-2.143, 1.25, 18.575], [-4.316, 5.015, 18.571], [-4.317, -0.002, 19.443], [-6.492, 3.76, 19.458], [-2.144, 3.761, 19.443], [-2.135, 6.276, 20.333], [-4.324, 2.513, 20.256], [-6.488, -1.267, 20.257], [-6.498, 1.247, 21.116], [-2.154, 1.25, 21.116], [-4.294, 5.031, 21.11], [-4.315, 0.004, 22.006], [-6.489, 3.763, 22.001], [-2.138, 3.76, 22.008]]}, "structure_relaxed_in_r2scan": {"lattice_angstrom": [[0.0, 7.528, 0.0], [-6.519, -3.764, 0.0], [-2.613, 1.006, 39.966]], "species": ["Rh", "Rh", "Rh", "Ga", "Ga", "Ga", "Rh", "Rh", "Rh", "Ga", "Ga", "Se", "Se", "Se", "Cd", "Cd", "Cd", "Se", "Se", "Se", "Cd", "Cd", "Cd", "Se", "Se", "Se", "Cd", "Cd", "Cd", "Se", "Se", "Se", "Cd", "Cd", "Cd", "Se", "Se", "Se", "Cd", "Cd", "Cd", "Se", "Se", "Se", "Cd", "Cd", "Cd", "Se", "Se", "Se", "Cd", "Cd", "Cd", "Se", "Se", "Se", "Cd", "Cd", "Cd", "Rh", "Rh", "Ga", "Ga", "Ga", "Rh", "Rh", "Rh", "Ga", "Ga", "Ga", "Rh", "Rh", "Rh", "Ga", "Ga", "Ga", "Rh", "Rh", "Rh", "Ga", "Ga", "Ga", "Rh", "Rh", "Rh", "Ga", "Ga", "Ga"], "cartesian_positions_angstrom": [[-3.877, 5.243, -17.283], [-1.728, 1.526, -17.276], [-6.076, 1.515, -17.127], [-4.04, 0.348, -16.151], [-1.593, 4.108, -16.188], [-6.079, 3.86, -16.172], [-1.898, -0.804, -15.477], [-5.972, -1.235, -15.513], [-3.702, 2.868, -15.451], [-1.694, 1.566, -14.815], [-3.85, 5.268, -14.819], [-4.348, 2.538, -12.949], [-2.176, 6.268, -12.867], [-0.033, 2.541, -12.882], [-4.319, 0.079, -11.964], [-6.458, 3.784, -11.957], [-2.22, 3.756, -11.895], [-4.354, 0.008, -9.309], [-0.003, 0.001, -9.305], [-2.175, 3.77, -9.258], [-6.515, -1.257, -8.41], [-2.182, 6.292, -8.41], [-4.357, 2.51, -8.406], [-6.519, -1.255, -5.757], [-2.173, 6.273, -5.757], [-4.346, 2.509, -5.757], [-4.346, 0.0, -4.877], [0.0, 0.0, -4.877], [-2.173, 3.764, -4.877], [-4.346, 0.0, -2.212], [0.0, 0.0, -2.212], [-2.173, 3.764, -2.212], [-6.519, -1.255, -1.332], [-2.173, 6.273, -1.332], [-4.346, 2.509, -1.332], [-6.519, -1.255, 1.332], [-2.173, 6.273, 1.332], [-4.346, 2.509, 1.332], [-4.346, 0.0, 2.212], [0.0, 0.0, 2.212], [-2.173, 3.764, 2.212], [-4.346, 0.0, 4.877], [0.0, 0.0, 4.877], [-2.173, 3.764, 4.877], [-6.519, -1.255, 5.757], [-2.173, 6.273, 5.757], [-4.346, 2.509, 5.757], [-6.507, -1.303, 8.41], [-2.127, 6.283, 8.41], [-4.37, 2.519, 8.412], [-4.332, -0.012, 9.206], [-2.161, 3.752, 9.204], [-6.507, 3.755, 9.456], [-4.287, -0.009, 11.869], [-2.12, 3.745, 11.865], [-6.482, 3.757, 12.082], [-4.301, 5.01, 13.07], [-6.482, 1.245, 13.076], [-2.136, 1.246, 13.105], [-2.162, 3.78, 14.527], [-4.357, -0.01, 14.527], [-4.259, 2.466, 15.133], [-6.507, -1.192, 15.127], [-2.216, 6.238, 15.153], [-2.052, 1.188, 16.047], [-6.479, 1.347, 16.067], [-4.397, 4.95, 16.064], [-6.493, 3.758, 16.727], [-2.134, 3.755, 16.917], [-4.298, -0.014, 16.92], [-2.12, 6.278, 17.791], [-4.341, 2.516, 17.753], [-6.488, -1.282, 17.748], [-6.489, 1.249, 18.567], [-2.142, 1.247, 18.551], [-4.312, 5.018, 18.558], [-4.33, 0.002, 19.432], [-6.493, 3.761, 19.462], [-2.149, 3.765, 19.429], [-2.144, 6.278, 20.319], [-4.328, 2.513, 20.233], [-6.497, -1.26, 20.227], [-6.513, 1.251, 21.129], [-2.169, 1.254, 21.105], [-4.307, 5.039, 21.108], [-4.336, 0.013, 22.0], [-6.511, 3.763, 22.001], [-2.154, 3.761, 21.989]]}}], "notes_on_the_results": {"notes": ["the calculated gap is 0.2 to 0.4 eV narrower than the measured one"]}, "run_times": ["structure search with the learned potential PET-MAD, 2 runs (88 to 180 atoms): 301 to 1,026 s each on 16 vCPUs (AMD EPYC, Intel Xeon).", "r²SCAN relaxation in our DFT code (88 atoms): 104 s on 16 vCPUs (Intel Xeon).", "r²SCAN single point in our DFT code (88 atoms): 491 s on 16 vCPUs (Intel Xeon)."]}